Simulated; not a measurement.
{"formula": "Ni2AsS2", "space_group": "P6_3/mmc", "property": "plasma frequency and Fermi velocity", "method": {"name": "r²SCAN+rVV10", "program": "The DFT code and BoltzTraP2 26.3.1", "known_error": "In our tests on 28 metals, its plasma frequencies missed the measured ones by 13% in the median and were mostly too high, most of all in the magnets Fe and FeSn, at 1.7 and 2.6 times the measured."}, "notes": ["BoltzTraP2 interpolated the bands from 280 irreducible k-points. The sums over the Fermi surface are at 300 K, without spin–orbit coupling. The plasma frequency is Drude's, unscreened. All electrons are taken to have one mean free path λ, which isn't calculated. Correlations that make electrons heavier are left out."], "structure": {"cell": {"a": 3.5, "c": 14.255}, "sites": [["Ni", "4e", 0, 0, 0.1593], ["As", "2c", "1/3", "2/3", 0.25], ["S", "4f", "1/3", "2/3", 0.5895]], "relaxed_in": "r²SCAN+rVV10", "starting_structure": "a calculated one from the Alexandria database"}, "values": {"plasma_frequency_eV": 3.25, "rms_fermi_velocity_1e5_m_per_s": 4.24, "resistivity_times_mean_free_path_1e-16_ohm_m2": 20.5, "lowest_plasma_frequency_eV": 2.53, "highest_plasma_frequency_eV": 3.55, "resistivity_times_mean_free_path_along_best_axis_1e-16_ohm_m2": 16.7, "resistivity_times_mean_free_path_along_worst_axis_1e-16_ohm_m2": 36.9}, "ground_state": {"method": "r²SCAN+rVV10", "program": "dft", "energy_above_hull_meV_per_atom": 108, "magnetic_order": "none"}, "notes_on_the_results": {"notes": ["The plasma frequency is 3.55 eV in the ab plane and 2.53 along c, with a root mean square of 3.25. On their own k-mesh, these sums have 0.34 states per eV and atom at the Fermi level.", "The resistivity times λ is 16.7 × 10⁻¹⁶ Ω m² in the ab plane and 36.9 along c, with a harmonic mean of 20.5."]}, "run_times": {"this_property": ["r²SCAN+rVV10 single point with band energies (10 atoms, 363 k-points, bands at 63 k-points): 26 s on 4 vCPUs (Intel Xeon).", "r²SCAN+rVV10 single point with band energies, 4 runs (10 atoms, 363 k-points): from 5 s (bands at 120 k-points) to 10 s (bands at 320 k-points) on 16 vCPUs (AMD EPYC), summing to 28 s.", "BoltzTraP2, band interpolation and Boltzmann transport, 3 runs (10 atoms, 11 bands): from 3 s (63 irreducible k-points) to 4 s (280 irreducible k-points) on 4 vCPUs (AMD EPYC), summing to 11 s.", "Together these used 9.9 vCPU-minutes."]}}